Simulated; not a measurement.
{"title": "Selective deposition: the packing of a layer of SiMe₂(NMe₂)₂ [bis(dimethylamino)dimethylsilane] on β-Si₃N₄(0001) with 6.0 OH and 6.0 NH per nm²", "series": [{"series": "Selective deposition: a layer of SiMe₂(NMe₂)₂ [bis(dimethylamino)dimethylsilane] on each surface", "what_changes": "the surface"}, {"series": "Selective deposition: a layer of each inhibitor on β-Si₃N₄(0001) with 6.0 OH and 6.0 NH per nm²", "what_changes": "the inhibitor"}], "layer": "a layer of SiC₄H₁₂N from SiMe₂(NMe₂)₂, held by Si–O bonds, in place of some of the face's H", "equation": "SiMe₂(NMe₂)₂ + H* → SiC₄H₁₂N* + C₂H₇N", "notation": "A star marks what is bound to the surface.", "method": {"slab": "The slab was cut from the bulk crystal, with five atomic planes. Its lowest layers are held at the bulk's places, and their cut bonds are capped with H. Its top was annealed with the learned potential PET-MAD-S 1.6, and r²SCAN+rVV10 then chose among several forms. For this record DFT relaxed all but the 60 held atoms of the slab's 150 (Si₄₅N₆₀H₃₆O₉), in a periodic cell of 13.16 by 13.16 Å at 120° (1.50 nm²) that is 25 Å high.", "dft": "Plane-wave PAW DFT in our DFT code, with a cutoff of 540 eV (around which the plane waves fade out), the Γ point alone, Gaussian smearing of 0.01 eV and a dipole correction. Each gas is one molecule in a box, at the same cutoff. Structures were converged on r²SCAN+rVV10's own forces, nearly always to 0.04 eV/Å, and to 0.1 unless a doubt says otherwise, by our optimiser, in which a learned potential only chooses the next point. Each energy is then a single point with a search for lower electronic states, magnetic ones included. The values in HSE06-D3(BJ), optB88-vdW, rev-vdW-DF2 and ωB97M-V are such single points on r²SCAN+rVV10's structures, and not those methods' own minima or saddles. VASP 6.6.1 repeated r²SCAN+rVV10's single points, with its own PAW datasets and a cutoff of 600 eV.", "form": "Its form is the product of a first reaction on the clean face: exchange of its NMe₂ with the face's O–H.", "search": "Molecules were added one at a time, from 333 starts in all, which the potential PET-MAD (PET-MAD-S 1.6, learned from r²SCAN without spin), with D3(BJ) added, relaxed and ranked. In that search each took the lowest site that was left, and the earlier ones kept theirs, though DFT may have preferred other sites at each coverage. The best were also annealed from 450 K with a second learned potential. At each listed coverage DFT took a few steps from the best few of each search, and relaxed the lowest. A lower packing may exist.", "lower_forms": "In r²SCAN+rVV10, the search for a precursor's reactions on this layer found the layer with a hole 0.16 eV lower. DFT relaxed each such form, in which molecules or protons have moved. The energies below are the lowest forms', but the structures, their other properties and the run times are the first search's. r²SCAN+rVV10 in VASP wasn't run on all those forms, so some energies lack it."}, "known_errors": ["This method's transition states missed our check against measurements: r²SCAN+rVV10 put 18 of 19, mostly of small molecules on silicon and metals, lower against the gas than experiments do, and was off by 0.38 eV on average (76% of their mean size, or 3.7 decades in a rate at 250 °C), and rev-vdW-DF2 by 0.30 eV (59%). A second check judged r²SCAN+rVV10's mean errors by pass marks that we fixed beforehand. Its measurements are mostly of small molecules, and its desorptions mostly of weakly bound ones, near 200 K. The 55 free-energy barriers to desorption from metals were 22% off, mostly too high, which passes, but is no better than guessing one value for all (rev-vdW-DF2 was 30% off, mostly too low, and misses). Without Au and Ag r²SCAN+rVV10's error is 32%, which would miss. The 31 on bare oxides and graphite were 18% off, which passes (rev-vdW-DF2 was 29% off, and misses). The 20 prefactors of desorption were 1.5 decades off, mostly too high, which only just passes, but is no better than guessing one value for all. The 16 free-energy barriers to a first reaction on metals were 26% off, mostly too low, which misses (rev-vdW-DF2 was 26% off, mostly too low, and misses). The 14 free-energy barriers to a layer's decomposition on metals were 51% off, mostly too high, which misses, and is no better than guessing one value for all (rev-vdW-DF2 was 50% off, and misses). The worst was four times too high, in a perfect layer that left its fragments no free site, and 3 more layers gave no value. The 10 chances that a precursor reacts at a collision were 4.2 decades off, too high in 8, which misses, and is no better than guessing one value for all (rev-vdW-DF2 was 4.0 decades off, too high in 8, and misses). About half of those references are our estimates from the dose that saturates a face, whereas the calculation is for its best site. The 12 chances that H₂ or CH₄ reacts at a collision with a metal were 1.6 decades off, too high in 12, which passes (rev-vdW-DF2 was 1.0 decades off, too high in 10, and passes). The 43 full layers' densities were 27% off, which misses. On metals the outcome was right for 42 of 43 molecules that react on heating, and 18 of 27 that leave whole, which misses. Another 5 of its slowest cases hadn't ended. No rate was checked for a precursor of Mo, Ru or Hf, on a native oxide, or for any precursor on a layer.", "Of 30 random early layers that were searched again, twice as hard and from another seed, 28 (nine on conductors) were compared in r²SCAN+rVV10, as the other two had since been given another form. The full layer's count changed in 10 (36%), by one molecule in seven and by two in three, so its density is rough. At the same coverage the mean energy of adding moved by 0.05 eV on average (4% of its mean size), either way. The first molecule's moved by over 0.1 eV in five, and by 0.69 eV (32%) at most.", "The crystal's own narrow channels run straight through the slab, to its held back. Its lowest empty level lies at its back.", "Every molecule takes one form, that of the first on the clean face, and counts only if it lies about as close to the face as that. Later reactions, such as further bonds to the face or cross-links, are left out, as are the barriers to adding each molecule. The cell holds a whole number of molecules, so the density comes in steps of 0.67 per nm². A real layer has disorder and gaps that so small a cell can't show.", "Energies are electronic ones, extrapolated to no smearing, with no zero-point, thermal or entropy terms and no spin–orbit coupling. They hold for this slab and coverage, and the slab's size wasn't varied for this case.", "These are calculated steps on ideal slabs, and no forecast of whether or where a film grows, even where the methods agree. A rule that we built on such steps called 22 of 50 published cases of selective deposition rightly (44%), where always saying “no selectivity” gets 25.", "The hydroxylated Si₃N₄ slab isn't in its lowest form. The values here count from the slab as it was prepared, unless they say otherwise."], "coverages": {"about": "An energy of adding is the equation's, for each molecule that was added since the row before, and is negative where that is favourable. Heights are those of each molecule's top atom above the clean face's four highest heavy atoms. The hidden share and the widest opening (a circle's diameter) are of the molecules' van der Waals spheres, seen from straight above. The spacing is the mean distance to the nearest molecule's foot. Charges are Bader's, for each molecule's largest fragment. All but the energies are r²SCAN+rVV10's.", "in_order": [{"molecules": 0, "per_nm2": 0.0, "protons_on_the_face": {"N–H": 9, "O–H": 9}, "dipole_e_Å": -1.21, "levels_from_the_vacuum_eV": {"highest_filled": -6.61, "lowest_empty": -1.93}}, {"molecules": 1, "per_nm2": 0.7, "energy_of_adding_eV": {"r²SCAN+rVV10": -1.19, "rev-vdW-DF2": -1.08, "optB88-vdW": -1.27, "HSE06-D3(BJ)": -1.25, "ωB97M-V": -1.27, "r²SCAN+rVV10 in VASP": -1.2}, "bonds_to_the_face": {"Si–O": {"for_each_molecule": 1.0, "mean_Å": 1.66}}, "hydrogen_bonds": {"the face's O–H to its N": {"for_each_molecule": 1.0, "mean_Å": 1.96}}, "heights_Å": [3.6], "spacing_Å": 13.2, "hidden_share": 0.29, "widest_opening_Å": 7.3, "charge_e": 0.9, "protons_on_the_face": {"N–H": 9, "O–H": 8}, "dipole_e_Å": -0.59, "levels_from_the_vacuum_eV": {"highest_filled": -5.87, "lowest_empty": -1.19}}, {"molecules": 2, "per_nm2": 1.3, "bonds_to_the_face": {"Si–O": {"for_each_molecule": 1.0, "mean_Å": 1.65}}, "hydrogen_bonds": {"the face's O–H to its N": {"for_each_molecule": 1.0, "mean_Å": 2.07}}, "heights_Å": [3.7, 3.8], "spacing_Å": 7.5, "hidden_share": 0.57, "widest_opening_Å": 6.7, "charge_e": 0.89, "protons_on_the_face": {"N–H": 9, "O–H": 7}, "dipole_e_Å": -0.19, "levels_from_the_vacuum_eV": {"highest_filled": -5.39, "lowest_empty": -0.7}}, {"molecules": 3, "per_nm2": 2.0, "is": "the full layer", "bonds_to_the_face": {"Si–O": {"for_each_molecule": 1.0, "mean_Å": 1.65}}, "hydrogen_bonds": {"the face's O–H to its N": {"for_each_molecule": 1.0, "mean_Å": 2.26}}, "heights_Å": [3.9, 3.9, 3.9], "spacing_Å": 7.6, "hidden_share": 0.85, "widest_opening_Å": 1.3, "charge_e": 0.87, "protons_on_the_face": {"N–H": 9, "O–H": 6}, "dipole_e_Å": 0.04, "levels_from_the_vacuum_eV": {"highest_filled": -5.11, "lowest_empty": -0.45}}, {"molecules": 4, "per_nm2": 2.7, "is": "one more than the full layer", "bonds_to_the_face": {"Si–O": {"for_each_molecule": 1.0, "mean_Å": 1.66}}, "hydrogen_bonds": {"the face's O–H to its N": {"for_each_molecule": 0.2, "mean_Å": 1.78}}, "heights_Å": [3.9, 4.5, 4.6, 4.8], "spacing_Å": 4.9, "hidden_share": 0.94, "widest_opening_Å": 1.0, "charge_e": 0.86, "protons_on_the_face": {"N–H": 9, "O–H": 5}, "dipole_e_Å": 0.08, "levels_from_the_vacuum_eV": {"highest_filled": -4.53, "lowest_empty": -0.45}}]}, "full_layer": {"criterion": "By our own criterion the layer is full once further molecules would each gain over 0.6 eV less than the first, on average. That includes 0.1 eV, as its first molecule lies deeper than in the separate calculation on the clean face. The rest is the least limit that we use.", "molecules": 3, "per_nm2": 2.0, "count_by_each_method_among_the_listed_coverages": {"r²SCAN+rVV10": 3, "rev-vdW-DF2": 3, "optB88-vdW": 3, "HSE06-D3(BJ)": 3, "ωB97M-V": 3}}, "values": [{"quantity": "the energy of adding the first molecule", "eV": {"r²SCAN+rVV10": -1.19, "rev-vdW-DF2": -1.08, "optB88-vdW": -1.27, "HSE06-D3(BJ)": -1.25, "ωB97M-V": -1.27, "r²SCAN+rVV10 in VASP": -1.2}, "agreement": "The slab's 5 methods with dispersion agree on the sign, and span 0.19 eV, or 16% of r²SCAN+rVV10's value."}, {"quantity": "the mean energy of adding a molecule, up to the full layer", "eV": {"r²SCAN+rVV10": -1.16, "rev-vdW-DF2": -1.04, "optB88-vdW": -1.28, "HSE06-D3(BJ)": -1.22, "ωB97M-V": -1.26, "r²SCAN+rVV10 in VASP": -1.16}, "agreement": "The slab's 5 methods with dispersion agree on the sign, and span 0.24 eV, or 21% of r²SCAN+rVV10's value."}], "structure": {"about": "The full layer as r²SCAN+rVV10 relaxed it, in Å, without the hydrogens on carbon. The vacuum lies along +z.", "cell_in_the_plane": [[13.16, 0.0], [-6.58, 11.4]], "molecules": ["Si -1.86 8.61 15.91; C -0.52 9.83 16.33; C -3.46 9.04 16.77; C -0.17 6.78 17.15; N -1.32 7.01 16.29; C -2.35 6.00 16.51", "Si 11.31 1.01 15.91; C 12.63 2.24 16.33; C 9.72 1.43 16.78; C 13.00 -0.81 17.15; N 11.86 -0.59 16.28; C 10.83 -1.60 16.50", "Si 4.72 4.81 15.91; C 6.06 6.03 16.33; C 3.13 5.24 16.78; C 6.41 2.98 17.15; N 5.26 3.21 16.29; C 4.23 2.20 16.51"], "atoms_of_the_face_that_they_are_bonded_to": "O 4.38 4.91 14.30; O 10.96 1.11 14.30; O -2.20 8.71 14.30"}, "run_times": ["search for a layer's packing with the learned potential PET-MAD and D3(BJ), 5 runs (168 to 240 atoms): 464 to 869 s each on 32 vCPUs (AMD EPYC, Intel Xeon).", "r²SCAN+rVV10 relaxation in our DFT code, with the learned potential PET-MAD choosing the steps, 3 runs (150 to 184 atoms): 28 to 170 s each on 16 vCPUs (AMD EPYC).", "r²SCAN+rVV10 single point in our DFT code, with a search for lower electronic states, 7 runs (150 to 218 atoms): 77 to 100 s each on 16 vCPUs (AMD EPYC).", "anneals by molecular dynamics, and relaxations with a learned potential, and not DFT, 4 runs (167 to 218 atoms): 164 to 187 s each on one shared H100.", "r²SCAN+rVV10 start of a relaxation in our DFT code, with the learned potential PET-MAD choosing the steps, 20 runs (167 to 218 atoms): 42 to 254 s each on 16 vCPUs (AMD EPYC, Intel Xeon).", "r²SCAN+rVV10 relaxation of a molecule in our DFT code, with the learned potential PET-MAD choosing the steps, 2 runs (10 to 27 atoms): 31 to 41 s each on 8 vCPUs (AMD EPYC, Intel Xeon).", "r²SCAN+rVV10 single point of a molecule in our DFT code, with a search for lower electronic states, 2 runs (10 to 27 atoms): 43 to 64 s each on 8 vCPUs (AMD EPYC, Intel Xeon).", "search for a layer's weakest molecule with the learned potential PET-MAD and D3(BJ) (204 atoms): 65 s on 16 vCPUs (AMD EPYC).", "rev-vdW-DF2 single point in our DFT code, with a search for lower electronic states, 6 runs (150 to 218 atoms): 56 to 98 s each on 16 vCPUs (AMD EPYC, Intel Xeon).", "optB88-vdW single point in our DFT code, with a search for lower electronic states, 6 runs (150 to 218 atoms): 50 to 92 s each on 16 vCPUs (AMD EPYC).", "HSE06-D3(BJ) single point in our DFT code, with a search for lower electronic states, 6 runs (150 to 218 atoms): 13 to 22 s each on one H200.", "ωB97M-V single point in our DFT code, with a search for lower electronic states, 6 runs (150 to 218 atoms): 25 to 35 s each on one H200.", "rev-vdW-DF2 single point of a molecule in our DFT code, with a search for lower electronic states, 2 runs (10 to 27 atoms): 30 to 36 s each on 8 vCPUs (AMD EPYC).", "optB88-vdW single point of a molecule in our DFT code, with a search for lower electronic states, 2 runs (10 to 27 atoms): 37 to 48 s each on 8 vCPUs (AMD EPYC, Intel Xeon).", "HSE06-D3(BJ) single point of a molecule in our DFT code, with a search for lower electronic states (27 atoms): 10 s on one H200.", "ωB97M-V single point of a molecule in our DFT code, with a search for lower electronic states (27 atoms): 15 s on one H200.", "HSE06-D3(BJ) single point of a molecule in our DFT code, with a search for lower electronic states (10 atoms): 90 s on 8 vCPUs (Intel Xeon).", "ωB97M-V single point of a molecule in our DFT code, with a search for lower electronic states (10 atoms): 107 s on 8 vCPUs (AMD EPYC)."]}